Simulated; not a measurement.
{"formula": "Sc4MgRh2", "space_group": "R-3m", "property": "relaxed structure and formation energy", "method": {"name": "r²SCAN", "program": "dft", "known_error": "On alloys and other crystals with few anions or none in our tests, it missed measured formation enthalpies by 0.05 eV per atom and volumes by 1.5% on average. Its competing phases and elements may have used any of our builds. Put on one zero, their energies agreed within 0.13 meV per atom in nine of ten, but about one magnetic run in fifty ended in another state."}, "notes": ["A learned potential took the relaxation's first steps, and DFT finished it. No distortion of lower symmetry was looked for, except any that an order of spins or orbitals brings, so the crystal may be unstable against one.", "The hull is built from a list of measured and predicted phases of these elements, in the same method. Most of those were relaxed by a learned potential and then loosely by DFT, which in a few left the potential's cell as it was.", "In our tests the cohesive energies of 22 transition metals missed by 0.4 eV per atom on average, and a compound carries its elements' errors in proportion.", "The states at the Fermi level are averaged over about 0.1 eV.", "A label such as Sc1 counts that element's sites, in the structure's order.", "The formation energy is relative to hcp Sc (ferromagnetic in r²SCAN, unlike the real metal; the moments lower that metal by about 40 meV per Sc atom), hcp Mg and fcc Rh.", "Our list of phases has no other structure of this formula, so none was compared."], "values": {"formation_energy_eV_per_atom": -0.559, "energy_above_hull_meV_per_atom": 75, "cohesive_energy_eV_per_atom": 4.66, "band_gap_eV": 0.0, "states_at_fermi_level_per_eV_per_atom": 0.76, "unenhanced_sommerfeld_coefficient_mJ_per_K2_per_mol_of_atoms": 1.8, "density_g_per_cm3": 4.87, "volume_Å3_per_atom": 19.97, "magnetic_order": "none", "dimensions_of_bonding": 3, "is_polar": false, "nearest_neighbours_Å": {"Sc–Rh": 2.54, "Sc–Mg": 2.87}, "neighbours": {"Sc1": "4 Rh (1 at 2.54 and 3 at 3.02 Å), 1 Mg at 2.87 Å and 6 Sc (3 at 3.06 and 3 at 3.29 Å)", "Sc2": "4 Rh (1 at 2.73 and 3 at 2.82 Å), 3 Mg at 2.97 Å and 6 Sc (3 at 3.29 and 3 at 3.51 Å)", "Mg": "8 Sc (2 at 2.87 and 6 at 2.97 Å) and 6 Rh at 3.22 Å", "Rh": "8 Sc at 2.54 to 3.02 Å and 3 Mg at 3.22 Å"}, "lowest_mixture_of_other_formulas": [{"formula": "Sc11Rh4", "space_group": "Fm-3m", "share_of_atoms": 0.51, "formation_energy_eV_per_atom": -0.601, "structure_is_by_analogy": true}, {"formula": "ScRh", "space_group": "Pm-3m", "share_of_atoms": 0.299, "formation_energy_eV_per_atom": -1.075, "structure_is_from": "the Materials Project"}, {"formula": "ScMg3", "space_group": "P6_3/mmc", "share_of_atoms": 0.191, "formation_energy_eV_per_atom": -0.033, "structure_is_from": "the Materials Project"}], "energy_above_that_mixture_meV_per_atom": 75}, "structure": {"cell": {"a": 4.786, "c": 21.141}, "sites": [["Sc", "6c", 0, 0, 0.1355], ["Sc", "6c", 0, 0, 0.3847], ["Mg", "3a", 0, 0, 0], ["Rh", "6c", 0, 0, 0.2556]], "relaxed_in": "r²SCAN", "before_relaxation": {"source": "a calculated one from the Alexandria database", "space_group": "R-3m", "cell": {"a": 4.697, "c": 22.049}, "sites": [["Sc", "6c", 0, 0, 0.1329], ["Sc", "6c", 0, 0, 0.3857], ["Mg", "3a", 0, 0, 0], ["Rh", "6c", 0, 0, 0.2546]]}}, "notes_on_the_results": {"notes": ["No lower state came from starting with parallel or opposed spins."]}, "run_times": {"relaxation_and_ground_state": ["The learned potential PET-MAD, first guess at the structure, which DFT may not use (7 atoms): 15 s on 4 vCPUs (AMD EPYC).", "r²SCAN single point, 11 runs: from 8 s (7 atoms, 256 k-points, light settings) to 29 s (14 atoms, 128 k-points, spin-polarised, light settings) on 4 vCPUs (AMD EPYC), summing to 2.8 min.", "r²SCAN relaxation (7 atoms, 256 k-points, 7 steps): 23 s on 4 vCPUs (AMD EPYC).", "r²SCAN single point with band energies (7 atoms, 320 k-points, bands at 168 k-points): 15 s on 4 vCPUs (AMD EPYC).", "Together these used 15 vCPU-minutes."]}}